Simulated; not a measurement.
{"formula": "NbVCrFe", "space_group": "F-43m", "property": "Bader charges", "method": {"name": "r²SCAN, with Bader's analysis of the density", "program": "our DFT code", "known_error": "In our tests on over 100 crystals, our DFT code's and VASP's mean charges of an element differed by 0.01 e in the median, and by about 0.3 e at most, in perchlorates, where our DFT code's match a calculation with all the electrons."}, "notes": ["A Bader charge is not an oxidation state: in a salt it's usually smaller, and in an alloy it also counts how the atoms share the space.", "Our own script averages the atoms' charges, and gives any maximum of the density on a bond between two like atoms of a non-metal or metalloid to those atoms.", "Electrons between the atoms, as in an electride, count as an atom's unless the density has a maximum there.", "The remaining notes are on the crystal's structure and ground state.", "r²SCAN puts the magnetic metals Cr, Fe and Co too low in energy beside many of their compounds, so one that has been made can seem unstable, most of all where that element is among its competing phases.", "r²SCAN can give a metal moments that are too large, or that the real one lacks, and can choose the wrong order."], "structure": {"cell": {"a": 6.056}, "sites": [["Nb", "4a", 0, 0, 0], ["V", "4b", 0.5, 0.5, 0.5], ["Cr", "4c", 0.25, 0.25, 0.25], ["Fe", "4d", 0.75, 0.75, 0.75]], "relaxed_in": "r²SCAN", "starting_structure": "a calculated one from the Alexandria database"}, "values": {"mean_charges_e": {"Nb": 0.49, "V": 0.66, "Cr": -0.36, "Fe": -0.79}, "mean_basin_volumes_Å3": {"Nb": 15.2, "V": 11.5, "Cr": 14.1, "Fe": 14.8}}, "ground_state": {"method": "r²SCAN", "program": "our DFT code", "energy_above_hull_meV_per_atom": 124, "magnetic_order": "ferrimagnetic"}, "run_times": {"this_property": ["Our DFT code, r²SCAN single point with Bader charges (4 atoms, 16×16×16 k-mesh, spin-polarised): 1.9 min on 4 vCPUs (Intel Xeon)."]}}